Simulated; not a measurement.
{"formula": "CsBaYCl6", "space_group": "P-31c", "property": "band gap", "method": {"name": "HSE06, without phonons or spin–orbit coupling, but for the values that name the coupling", "program": "dft"}, "values": {"band_gap_eV": 6.84, "gap_type": "direct", "valence_top_at": "Γ", "conduction_bottom_at": "Γ", "least_direct_gap_eV": 6.84, "band_gap_with_spin_orbit_eV": 6.83}, "structure": {"cell": {"a": 7.693, "c": 13.151}, "sites": [["Cs", "2b", 0, 0, 0], ["Ba", "2c", "1/3", "2/3", 0.25], ["Y", "2d", "2/3", "1/3", 0.25], ["Cl", "12i", 0.0403, 0.3988, 0.6345]], "relaxed_in": "r²SCAN+rVV10", "starting_structure": "a calculated one from the Alexandria database"}, "ground_state": {"method": "r²SCAN+rVV10", "program": "dft", "energy_above_hull_meV_per_atom": 88, "band_gap_eV": 5.93, "magnetic_order": "none"}, "notes_on_the_results": {"notes": ["The valence bands are as high at M, to within 0.01 eV.", "The gap with spin–orbit coupling is HSE06's, less the 0.01 eV that the coupling takes from the gap in r²SCAN on this structure."], "on_the_method": {"known_error": "In our tests on 19 halides to which it gave over 6 eV, HSE06 was 2 eV narrower than the measured gap on average."}}, "run_times": {"this_property": ["HSE06 single point with band energies (18 atoms, 12 k-points, bands at 2 k-points): 35 s on 16 vCPUs (Intel Xeon).", "r²SCAN single point, 2 runs (18 atoms): 11 s (18 k-points) and 16 s (75 k-points) on 4 vCPUs (Intel Xeon).", "r²SCAN single point with band energies (18 atoms, 18 k-points, bands at 20 k-points): 10 s on 16 vCPUs (Intel Xeon).", "r²SCAN single point with band energies (18 atoms, 18 k-points, bands at 9 k-points): 15 s on 4 vCPUs (Intel Xeon).", "r²SCAN+SOC single point with band energies (18 atoms, 18 k-points, with a search for the band edges over many further k-points): 12 s on 16 vCPUs (AMD EPYC).", "Together these used 18 vCPU-minutes.", "Of these, the runs added for a study of the band edges with spin–orbit coupling (methods run: r²SCAN, r²SCAN+SOC) used 8.7 vCPU-minutes.", "A calculation may also rest on runs that weren't added for it."]}}